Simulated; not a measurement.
{"material": "amorphous SiO₂/largely crystalline HfO₂ with an oxide layer of 75% Zr and 25% La", "family": "dipole layers between amorphous silica and largely crystalline hafnia", "design": {"dopant": "La", "codopant": "Zr", "share": 75}, "added_cations_1e14_per_cm2": {"La": 1.81, "Zr": 5.44}, "method": "Learned potentials made this structure. NEP89 quenched the two films, and PET-MAD relaxed them, and then, with every mass set to 25 u, melted the middle of the stack at 5000 K, held it at 3200 K for 4.5 ps, cooled it to 1400 K in 9 ps and then to 100 K, and relaxed it. r²SCAN at 500 eV (PAW, Γ point, dipole correction) then relaxed it for up to 12 steps, towards 0.12 eV/Å. Atoms tagged 0 stayed where the potentials put them, and those tagged 2 moved as one body. The undoped stacks' and crystalline oxides' values were calculated beforehand in the DFT code, with the same PAW files. A threshold shift is the vacuum step of a blank, which is the same stack with a layer of HfO₂, less this stack's.", "check_against_measurements": "This method missed its check: for six elements, differences between mean shifts were 0.32 V off, where 0.25 was allowed and predicting no change gives 0.44. That supports a large change's direction, and not its size. The other quantities are unchecked. No measured shift was compared for Zr.", "limits": "There is no silicon channel, gate metal or fixed charge, and the layer was put at the interface by hand. The potentials have no explicit long-range electrostatics. PET-MAD's energies favour large dipoles more than r²SCAN's do, so it probably exaggerates differences between layers. The slab's free faces can set its gap. The melt's height is fixed by an assumed volume for each oxide, which the added thickness mostly repeats.", "note": "This is one small glass. Its step scatters from glass to glass by 0.6 to 1.2 V, depending on the layer, so only the mean of many is a prediction. A state's shares are as the DFT code divides it among the atoms, and another division would give other shares.", "zero_of_the_shifts": "The blank only adds HfO₂ to HfO₂, which should shift nothing, yet its vacuum step lies 0.26 ± 0.05 V from that of the stack with no layer, for an unknown cause. So the zero of these shifts is unsure by about that much, and those from the blank were mostly more negative than the measured ones. This layer's mean shift is negative from the blank and positive from the stack with no layer, so the calculation doesn't show which way it moves a threshold.", "threshold_shift_of_all_cells_V": {"mean": -0.254, "standard_error": 0.067, "cells": 128, "mean_from_the_stack_with_no_layer": 0.01}, "r2SCAN": {"vacuum_step_hafnia_less_silica_eV": -2.445, "slab_gap_eV": 3.32, "highest_filled_state_shares": {"O": 0.95, "Si": 0.05, "Hf": 0.0, "La": 0.0, "Zr": 0.0}, "lowest_empty_state_shares": {"O": 0.33, "Si": 0.01, "Hf": 0.08, "La": 0.16, "Zr": 0.42}, "threshold_shift_V": 0.654, "largest_force_left_eV_per_angstrom": 0.115, "dopants": {"La": {"effective_coordination_number": 4.33, "oxygen_bond_angstrom": 2.402, "share_of_its_oxygens_on_Si": 0.33, "share_of_its_oxygens_on_Hf": 0.56}, "Zr": {"effective_coordination_number": 5.0, "oxygen_bond_angstrom": 2.083, "share_of_its_oxygens_on_Si": 0.26, "share_of_its_oxygens_on_Hf": 0.57}}, "Si_O_Si_bridges": 45, "oxygens_on_one_Si": 7, "O_O_bonds": 0}, "structure_from_the_learned_potentials": {"cell_angstrom": [10.5, 10.5, 29.0], "elements": "O O Si O Si O Si O O O O Si O Si O O Si O O O O O O Si O O O O Si O O O Si Si Si O O Si O O Si O Si O O Si Si O O Si O Si Si O Si Si O O O O O O O O O O O Si O O Si Si Hf O O Hf O Hf Hf O O O O O O Hf O Hf O O O O O Hf Hf O Hf Hf O O Hf Hf O O Hf Hf Hf O O Hf O Hf O O O O O O Hf Hf O O O Hf O Hf O O O O O O O O O O O O Hf O O O Hf Hf La La Zr O O O O O O Zr Zr O O O O O Zr O Zr O O Zr O", "tags": "11100011000100101010111111001111011110100100110001010000101110011011010122222211221222221121222212211121121121211122221212121121112111112112112111111111111111111111111", "positions_angstrom": [[7.366, 3.134, 10.397], [3.402, 5.753, 9.712], [0.596, 5.867, 10.533], [10.055, 2.446, 8.834], [4.059, 4.326, 5.884], [10.076, 6.903, 7.676], [3.297, 6.211, 11.268], [8.468, 2.234, 12.538], [9.13, 8.247, 5.797], [6.52, 6.773, 7.639], [8.006, 0.011, 5.729], [4.395, 8.896, 10.507], [5.602, 4.932, 5.818], [1.937, 6.441, 5.576], [1.125, 7.146, 9.613], [5.473, 0.71, 6.466], [7.518, 5.773, 13.408], [7.048, 4.171, 7.871], [7.528, 6.892, 12.233], [9.766, 10.467, 7.582], [8.925, 0.643, 10.184], [5.509, 8.098, 9.676], [3.442, 9.74, 9.502], [2.968, 0.812, 9.322], [5.047, 3.843, 9.444], [9.642, 6.303, 11.069], [3.003, 5.303, 5.038], [2.064, 6.485, 7.201], [8.548, 10.057, 13.973], [6.928, 4.34, 12.863], [2.421, 3.278, 9.446], [4.182, 5.302, 12.246], [3.913, 1.186, 6.31], [8.117, 6.652, 10.743], [6.62, 4.182, 9.421], [5.084, 9.933, 11.609], [1.729, 5.868, 11.741], [9.46, 9.825, 6.092], [7.1, 5.582, 10.076], [7.665, 1.368, 7.924], [1.809, 9.397, 5.833], [8.075, 7.872, 9.677], [6.841, 5.403, 6.815], [6.835, 9.361, 7.842], [6.922, 10.025, 14.013], [0.83, 2.716, 9.855], [6.793, 7.977, 8.698], [0.389, 10.054, 5.308], [3.007, 0.001, 5.601], [4.667, 1.013, 11.833], [3.948, 2.685, 5.592], [3.556, 4.316, 8.972], [1.074, 7.456, 8.036], [0.328, 6.162, 5.271], [9.141, 1.09, 8.598], [9.542, 6.713, 6.149], [3.917, 0.993, 13.283], [3.537, 4.511, 7.365], [3.921, 1.497, 10.507], [5.87, 2.034, 12.183], [0.4, 4.387, 10.006], [3.166, 1.264, 7.756], [1.465, 8.93, 7.396], [0.246, 2.222, 11.43], [3.58, 7.8, 11.368], [2.218, 7.992, 5.071], [9.369, 10.417, 12.606], [7.146, 2.985, 11.989], [8.254, 5.712, 6.036], [1.445, 1.08, 9.676], [6.946, 0.243, 6.972], [9.458, 1.234, 11.609], [9.848, 8.804, 23.525], [2.845, 2.307, 21.956], [8.094, 4.711, 23.951], [8.097, 0.897, 22.436], [9.843, 2.309, 21.953], [4.596, 0.897, 22.439], [2.612, 2.012, 16.404], [3.015, 1.123, 18.335], [2.845, 7.555, 21.94], [1.097, 9.949, 23.957], [8.267, 8.847, 19.972], [8.1, 9.953, 23.957], [9.847, 5.028, 22.137], [6.347, 8.806, 23.529], [6.345, 10.282, 22.147], [1.098, 6.143, 22.419], [8.42, 6.227, 16.482], [7.994, 3.643, 19.909], [4.593, 9.953, 23.962], [1.273, 8.789, 20.201], [9.852, 7.555, 21.937], [2.847, 3.56, 23.538], [6.346, 3.564, 23.533], [8.094, 2.267, 23.908], [2.842, 2.531, 19.846], [9.845, 3.562, 23.535], [9.848, 10.282, 22.141], [5.425, 9.152, 16.397], [4.7, 10.376, 17.884], [8.079, 5.15, 18.473], [4.598, 2.265, 23.913], [9.883, 6.268, 18.501], [6.487, 7.649, 19.92], [1.097, 0.896, 22.435], [9.677, 2.427, 19.715], [1.181, 6.248, 20.232], [1.096, 7.507, 23.895], [9.988, 7.737, 19.852], [1.097, 4.705, 23.953], [0.923, 4.951, 18.368], [1.357, 2.648, 14.995], [5.933, 9.345, 19.088], [6.347, 5.029, 22.131], [8.099, 7.513, 23.89], [6.342, 2.308, 21.952], [2.848, 5.026, 22.139], [2.792, 7.432, 19.745], [8.097, 6.146, 22.417], [4.153, 0.754, 16.027], [4.598, 4.71, 23.953], [8.08, 6.305, 20.278], [2.846, 8.804, 23.527], [1.095, 1.097, 20.221], [7.868, 10.347, 18.68], [1.092, 2.262, 23.91], [4.629, 6.743, 20.236], [3.662, 8.589, 14.479], [2.447, 3.505, 17.849], [6.348, 7.558, 21.938], [3.128, 9.024, 18.405], [0.949, 3.582, 19.881], [4.582, 1.292, 20.323], [6.308, 1.208, 18.195], [9.616, 3.684, 17.962], [4.6, 7.512, 23.89], [10.361, 9.001, 18.241], [6.187, 2.59, 19.728], [2.846, 10.28, 22.144], [0.406, 5.002, 16.253], [4.426, 3.76, 19.53], [4.597, 6.144, 22.418], [1.396, 10.241, 18.758], [9.744, 3.0, 15.462], [3.049, 4.064, 13.633], [6.681, 7.472, 16.301], [2.635, 6.173, 18.037], [0.871, 7.994, 15.958], [6.344, 4.06, 17.927], [9.187, 8.639, 14.603], [1.182, 0.369, 16.716], [3.991, 3.54, 15.852], [4.409, 4.662, 17.479], [10.028, 6.484, 15.353], [6.645, 6.686, 18.184], [9.04, 5.352, 13.961], [8.062, 9.171, 17.008], [2.319, 5.943, 14.656], [9.146, 0.64, 15.119], [4.9, 10.085, 14.478], [9.542, 0.973, 18.262], [10.036, 9.626, 16.314], [4.715, 6.406, 16.448], [7.992, 1.155, 20.316], [2.914, 7.316, 15.788], [6.658, 6.504, 14.559]]}, "structure_after_r2SCAN": {"cell_angstrom": [10.5, 10.5, 29.0], "elements": "O O Si O Si O Si O O O O Si O Si O O Si O O O O O O Si O O O O Si O O O Si Si Si O O Si O O Si O Si O O Si Si O O Si O Si Si O Si Si O O O O O O O O O O O Si O O Si Si Hf O O Hf O Hf Hf O O O O O O Hf O Hf O O O O O Hf Hf O Hf Hf O O Hf Hf O O Hf Hf Hf O O Hf O Hf O O O O O O Hf Hf O O O Hf O Hf O O O O O O O O O O O O Hf O O O Hf Hf La La Zr O O O O O O Zr Zr O O O O O Zr O Zr O O Zr O", "tags": "11100011000100101010111111001111011110100100110001010000101110011011010122222211221222221121222212211121121121211122221212121121112111112112112111111111111111111111111", "positions_angstrom": [[7.349, 3.074, 10.358], [3.392, 5.715, 9.742], [0.566, 5.858, 10.523], [10.055, 2.446, 8.834], [4.059, 4.326, 5.884], [10.076, 6.903, 7.676], [3.27, 6.184, 11.283], [8.438, 2.105, 12.499], [9.13, 8.247, 5.797], [6.52, 6.773, 7.639], [8.006, 0.011, 5.729], [4.37, 8.865, 10.5], [5.602, 4.932, 5.818], [1.937, 6.441, 5.576], [1.12, 7.124, 9.61], [5.473, 0.71, 6.466], [7.507, 5.706, 13.348], [7.048, 4.171, 7.871], [7.488, 6.868, 12.213], [9.766, 10.467, 7.582], [8.919, 0.591, 10.153], [5.512, 8.098, 9.686], [3.413, 9.694, 9.491], [2.956, 0.768, 9.292], [5.032, 3.83, 9.45], [9.617, 6.293, 11.06], [3.003, 5.303, 5.038], [2.064, 6.485, 7.201], [8.474, 9.888, 13.844], [6.969, 4.262, 12.804], [2.392, 3.271, 9.433], [4.046, 5.267, 12.347], [3.913, 1.186, 6.31], [8.096, 6.637, 10.73], [6.608, 4.153, 9.413], [4.997, 9.908, 11.641], [1.685, 5.894, 11.747], [9.46, 9.825, 6.092], [7.099, 5.549, 10.072], [7.665, 1.368, 7.924], [1.809, 9.397, 5.833], [8.069, 7.863, 9.676], [6.841, 5.403, 6.815], [6.835, 9.361, 7.842], [6.851, 9.828, 13.884], [0.825, 2.678, 9.863], [6.793, 7.977, 8.698], [0.389, 10.054, 5.308], [3.007, 0.001, 5.601], [4.614, 1.02, 11.79], [3.948, 2.685, 5.592], [3.543, 4.291, 8.968], [1.074, 7.456, 8.036], [0.328, 6.162, 5.271], [9.141, 1.09, 8.598], [9.542, 6.713, 6.149], [3.811, 0.987, 13.204], [3.537, 4.511, 7.365], [3.947, 1.473, 10.422], [5.865, 1.956, 12.168], [0.394, 4.346, 10.094], [3.166, 1.264, 7.756], [1.465, 8.93, 7.396], [0.234, 2.146, 11.43], [3.578, 7.764, 11.371], [2.218, 7.992, 5.071], [9.347, 10.278, 12.524], [7.144, 2.897, 11.946], [8.254, 5.712, 6.036], [1.443, 1.051, 9.671], [6.946, 0.243, 6.972], [9.454, 1.141, 11.587], [9.722, 8.705, 23.379], [2.719, 2.208, 21.811], [7.968, 4.612, 23.806], [7.971, 0.798, 22.291], [9.717, 2.21, 21.808], [4.47, 0.798, 22.294], [2.51, 1.928, 16.248], [2.962, 0.985, 18.18], [2.719, 7.456, 21.794], [0.971, 9.85, 23.811], [8.066, 8.747, 19.914], [7.974, 9.854, 23.812], [9.721, 4.928, 21.992], [6.221, 8.707, 23.383], [6.219, 10.182, 22.002], [0.972, 6.043, 22.274], [8.331, 6.114, 16.406], [7.811, 3.551, 19.777], [4.467, 9.853, 23.817], [1.192, 8.638, 19.957], [9.726, 7.456, 21.792], [2.721, 3.461, 23.392], [6.22, 3.464, 23.387], [7.968, 2.168, 23.763], [2.705, 2.412, 19.688], [9.719, 3.462, 23.39], [9.722, 10.182, 21.996], [5.298, 9.033, 16.183], [4.624, 10.265, 17.654], [7.927, 5.133, 18.326], [4.472, 2.166, 23.768], [9.792, 6.3, 18.394], [6.338, 7.571, 19.773], [0.971, 0.797, 22.29], [9.483, 2.372, 19.549], [1.08, 6.131, 20.123], [0.97, 7.407, 23.75], [9.828, 7.736, 19.733], [0.971, 4.606, 23.808], [0.789, 4.866, 18.305], [1.183, 2.547, 14.927], [5.812, 9.263, 18.922], [6.221, 4.929, 21.986], [7.973, 7.414, 23.745], [6.216, 2.209, 21.807], [2.722, 4.926, 21.994], [2.685, 7.279, 19.586], [7.971, 6.047, 22.272], [4.061, 0.685, 15.846], [4.472, 4.61, 23.808], [7.926, 6.217, 20.13], [2.72, 8.704, 23.382], [0.988, 0.953, 20.023], [7.765, 10.262, 18.564], [0.966, 2.163, 23.764], [4.506, 6.62, 20.116], [3.387, 8.628, 14.402], [2.282, 3.364, 17.747], [6.222, 7.459, 21.793], [3.038, 8.831, 18.115], [0.804, 3.457, 19.786], [4.451, 1.221, 20.209], [6.159, 1.121, 18.058], [9.483, 3.73, 17.95], [4.474, 7.413, 23.745], [9.971, 9.342, 18.368], [6.016, 2.523, 19.552], [2.72, 10.181, 21.998], [0.316, 4.84, 16.239], [4.278, 3.664, 19.373], [4.471, 6.045, 22.273], [1.374, 10.117, 18.583], [9.555, 2.764, 15.648], [2.58, 4.252, 13.632], [6.62, 7.377, 16.151], [2.536, 6.026, 17.946], [0.702, 8.009, 16.235], [6.203, 3.998, 17.777], [9.148, 8.518, 14.544], [0.985, 0.367, 16.665], [3.771, 3.526, 15.705], [4.26, 4.611, 17.317], [10.082, 6.396, 15.317], [6.446, 6.607, 18.032], [9.029, 5.379, 13.916], [7.9, 9.032, 16.896], [1.815, 6.202, 14.676], [9.003, 0.499, 14.993], [4.781, 9.989, 14.273], [9.101, 1.198, 17.857], [9.837, 9.587, 16.271], [4.495, 6.348, 16.273], [7.943, 1.024, 20.185], [2.77, 7.445, 15.823], [6.551, 6.347, 14.478]]}, "run_times": ["melt and quench of 2 cells with the learned potential PET-MAD, 64 runs (167 atoms): 2,457 to 5,868 s each on 4 vCPUs (AMD EPYC, Intel Xeon).", "r²SCAN relaxation, 128 runs (167 atoms): 83 to 925 s each on 16 vCPUs (AMD EPYC, Intel Xeon).", "HSE06 single point, 4 runs (167 atoms): 431 to 597 s each on 16 vCPUs (AMD EPYC)."]}